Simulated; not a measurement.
{"formula": "LaPtPO", "space_group": "P4/nmm", "property": "band gap", "method": {"name": "HSE06, without phonons or spin–orbit coupling, but for the values that name the coupling", "program": "dft", "known_error": "In our tests HSE06 closed several narrow gaps, of up to 0.3 eV, and an optical one of 0.75 eV. A zero can also be false where the real crystal has a lower symmetry."}, "notes": ["The calculation keeps the crystal's symmetry, so it could miss a gap that needs orbitals or charges to order, or atoms to pair."], "structure": {"origin_choice": 2, "cell": {"a": 4.211, "c": 8.164}, "sites": [["La", "2c", 0.25, 0.25, 0.3585], ["Pt", "2a", 0.75, 0.25, 0], ["P", "2c", 0.25, 0.25, 0.8583], ["O", "2b", 0.75, 0.25, 0.5]], "relaxed_in": "r²SCAN", "starting_structure": "a calculated one from the Open Quantum Materials Database"}, "values": {"band_gap_eV": 0.0, "band_gap_with_spin_orbit_eV": 0.0}, "ground_state": {"method": "r²SCAN", "program": "dft", "energy_above_hull_meV_per_atom": 73, "band_gap_eV": 0.0, "band_gap_with_spin_orbit_eV": 0.0, "magnetic_order": "none"}, "notes_on_the_results": {"notes": ["When HSE06 is made self-consistent with spin–orbit coupling, there is still no gap."]}, "run_times": {"this_property": ["HSE06 single point with band energies (8 atoms, 128 k-points, bands at 5 k-points): 23 s on 16 vCPUs (AMD EPYC).", "HSE06 single point (8 atoms, 128 k-points): 16 s on 16 vCPUs (AMD EPYC).", "r²SCAN+SOC single point with band energies (8 atoms, 192 k-points, with a search for the band edges over many further k-points): 11 s on 16 vCPUs (AMD EPYC).", "HSE06+SOC single point with band energies (8 atoms, 128 k-points, bands at 2 k-points): 2.2 min on 16 vCPUs (AMD EPYC).", "Together these used 49 vCPU-minutes."]}}